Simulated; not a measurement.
{"material": "amorphous InGaZnO₄", "defect": "Cu in place of In", "method": "These results are calculated by density functional theory, in the hybrid HSE06 unless a key names another functional. The film is modelled by 6 periodic cells, with no surface, which were chosen from 8 for a low energy and a wide gap. First the learned potential PET-MAD-S 1.6 quenched them from the melt at about 60 K/ps, with springs to keep hot anions from pairing. r²SCAN then aged each by keeping whichever of over 100 local disturbances lowered it, and r²SCAN+rVV10 relaxed it to zero stress. Plain r²SCAN then relaxed its atoms once more. Each site is a random In atom of a cell. The film only relaxes about the defect, and isn't melted or annealed with it, so an impurity that was there during growth may be bonded otherwise. Our plane-wave PAW DFT code relaxed each charge at fixed volume and spin, first in r²SCAN (500 eV) from distorted starts and from the neighbouring charges' structures, and then in HSE06 (450 eV) from the best of those, at the k-point (¼, ¼, ¼), with Γ too for the band edges. Spin–orbit coupling and zero-point motion are left out. Charged cells have Kumagai and Oba's correction, and vertical levels that of Gake et al., both in our own code, with the film's dielectric constants from perturbation theory in r²SCAN, at Γ in one to three of its cells.", "known_error": "In our tests, mostly on vacancies, H and main-group guests in oxides and nitrides, a site's thermodynamic level in HSE06 moved by 0.05 eV in VASP at the same structures (root mean square), by 0.2 in a cell four times as large, and by 0.2 with 60% more starts, which moved a mean of six sites by 0.1. Most hardly moved, and a few by 1 eV or more. Those starts moved HSE06's vertical levels by 0.4 eV, and formation energies in both HSE06 and r²SCAN by 0.2, apart from two sites in Si₃N₄. Where we compared them, HSE06's gaps of such cells lay from about 1.5 eV under measured ones (SiO₂ and AlN) to about 1 over (Nb₂O₅), so whether a level near an edge is in a real film's gap isn't settled.", "check_against_measurements": "In HSE06, eleven vertical levels in amorphous oxides were 0.9 eV from measured absorption, photoemission and detrapping energies (root mean square), which misses our bar of 0.6, though an absorption also has the attraction that these leave out. The error in a change was 1.2 eV, against 2.1 for predicting none. HSE06's thermodynamic levels in two silicate glasses failed against redox potentials in melts: under 80% of pairs were in order, and changes were worse than predicting none. A melt compensates each charge and these cells don't, and the errors follow the defect's charge, by about 1 eV for each unit.", "definitions": "A level is the Fermi level at which two relaxed charges are equal in energy, whatever barrier lies between them. A vertical level keeps the atoms of its first charge, and has no attraction between electron and hole. Each method's edges are its own highest filled and lowest empty levels of the same cell with nothing added. They can be tail states, and they and the film's own traps can lie on the miscoordinated atoms that a fast quench leaves. U is the level at which a charge gains an electron less that at which it loses one. It is given only at sites where every carrier is on or beside the defect, and the spin on the Cu changes in both steps with no bond between anions made or broken, so its mean needn't be the difference of the mean levels. A carrier counts as spread if under about half of it lies in a sphere of 15 atoms' volume. So small a cell can't hold a shallow, hydrogen-like state. A state with no unpaired electron is spin-restricted. Each method has its own state of each charge, which is the lowest that it found, except that one with a spread carrier has to be 0.7 eV lower to count, and one with a carrier trapped elsewhere 0.5 eV. Charges that weren't tried can be lower, as the film itself can trap further carriers. A bond is any contact within 0.45 Å of the covalent radii's sum that no third atom bridges at over 80°. Formation energies have the Fermi level at the method's own valence edge, and exchange atoms with fcc Cu and tetragonal In. They leave out what the glass itself gained, where undoing the defect shows a gain. If the Cu held all the change, its formal valence would be the charge plus 3. An atom's spin or share is that in its Voronoi cell.", "charges_tried": ["+1", "0", "−1", "−2"], "site": "1 of 6", "place_angstrom": [7.82, 9.44, 8.82], "bonds_of_the_In_that_was_there_in_r2scan": "O at 2.09, O at 2.10, O at 2.10, O at 2.13, O at 2.19 Å", "the_host_cells_atoms_by_number_of_bonds_in_r2scan": {"Ga": {"4": 6, "5": 8, "6": 1}, "In": {"5": 6, "6": 9}, "O": {"2": 1, "3": 20, "4": 38, "5": 1}, "Zn": {"4": 11, "5": 3, "6": 1}}, "structure_before_relaxing_made_from_the_r2scan_host": {"lattice_angstrom": [[10.942, -0.154, -0.306], [-0.154, 10.827, 0.158], [-0.302, 0.157, 10.75]], "positions_angstrom": {"Ga1": [3.92, 10.62, 8.98], "Ga2": [4.67, 2.75, 1.48], "Ga3": [8.18, 0.43, 5.32], "Ga4": [5.01, 9.77, 6.33], "Ga5": [0.41, 10.18, 9.8], "Ga6": [4.98, 7.7, 8.51], "Ga7": [7.88, 6.59, 10.1], "Ga8": [2.89, 10.76, 1.01], "Ga9": [5.82, 5.01, 3.67], "Ga10": [0.45, 5.38, 10.34], "Ga11": [8.26, 3.6, 6.56], "Ga12": [8.92, 6.56, 2.73], "Ga13": [6.26, 7.88, 3.9], "Ga14": [7.44, 6.81, 6.64], "Ga15": [8.37, 9.06, 1.46], "In16": [-0.2, 1.94, 5.29], "In17": [5.55, 2.37, 5.08], "In18": [5.66, 10.84, 2.97], "In19": [5.35, 5.43, 0.11], "In20": [1.69, 7.91, 7.05], "In21": [1.86, 0.28, 6.72], "In22": [2.35, 1.67, 3.27], "In23": [3.07, 6.03, 2.58], "In24": [0.12, 4.09, 2.6], "In25": [2.75, 7.51, -0.29], "In26": [2.45, 4.02, 5.53], "In27": [0.57, 8.9, 2.4], "In28": [8.68, 3.73, 10.2], "In29": [10.15, 1.23, 0.97], "O30": [9.84, 9.07, 9.24], "O31": [10.08, 5.34, 3.38], "O32": [4.79, 6.64, 4.02], "O33": [7.09, 9.92, 10.76], "O34": [3.82, 6.34, 9.24], "O35": [3.52, 3.52, 7.54], "O36": [9.29, 3.31, 8.1], "O37": [1.39, 9.42, 11.23], "O38": [9.79, 8.13, 3.26], "O39": [4.58, 4.26, 5.17], "O40": [9.6, 5.67, 9.81], "O41": [1.33, 4.12, 9.21], "O42": [6.87, 3.57, 4.03], "O43": [8.33, 0.29, 7.45], "O44": [0.33, 1.56, 7.42], "O45": [2.93, 1.9, 1.26], "O46": [1.66, 6.07, 0.93], "O47": [4.3, 7.04, 1.15], "O48": [4.81, 9.42, 4.46], "O49": [6.53, 3.07, 7.01], "O50": [3.78, 11.0, 7.17], "O51": [2.11, 4.25, 3.4], "O52": [8.77, 2.26, 5.42], "O53": [2.21, -0.34, 2.62], "O54": [9.93, 10.03, 1.48], "O55": [2.04, 1.89, 5.3], "O56": [8.43, 5.36, 6.09], "O57": [6.29, 0.52, 5.81], "O58": [7.02, 4.96, 10.36], "O59": [2.82, 0.84, 9.75], "O60": [5.72, 6.28, 7.21], "O61": [6.14, 7.41, 10.08], "O62": [4.22, 3.69, 10.53], "O63": [6.76, 8.94, 2.45], "O64": [2.45, 5.96, 6.43], "O65": [1.06, 6.87, 9.0], "O66": [7.18, 8.17, 5.47], "O67": [4.83, 4.52, 2.15], "O68": [5.95, 9.24, 7.88], "O69": [6.26, 1.79, 1.43], "O70": [7.18, 6.3, 3.23], "O71": [4.48, 1.68, 3.42], "O72": [1.47, 9.47, 5.53], "O73": [0.13, 1.08, 10.25], "O74": [8.47, 7.42, 11.72], "O75": [7.66, 0.65, 3.5], "O76": [-0.36, 7.47, 6.56], "O77": [9.75, 10.63, 5.23], "O78": [3.97, 8.96, 9.68], "O79": [1.44, 9.65, 8.36], "O80": [11.18, 1.84, 2.84], "O81": [5.44, 1.08, 9.13], "O82": [4.58, 10.18, 1.33], "O83": [0.31, 4.06, 5.92], "O84": [2.0, 7.68, 3.3], "O85": [8.15, 7.33, 8.29], "O86": [9.11, 3.06, 1.6], "O87": [3.84, 8.24, 6.88], "O88": [8.72, 1.49, -0.64], "O89": [0.32, 3.55, 0.58], "Zn90": [0.23, 3.51, 7.78], "Zn91": [1.79, 2.4, -0.31], "Zn92": [9.68, 1.3, 8.42], "Zn93": [5.19, 4.44, 7.19], "Zn94": [7.72, 2.47, 2.73], "Zn95": [6.65, 0.99, 10.67], "Zn96": [2.66, 5.19, 8.29], "Zn97": [6.65, 1.21, 7.69], "Zn98": [10.31, 8.85, 5.02], "Zn99": [5.57, 8.6, 0.63], "Zn100": [10.29, 5.62, 5.32], "Zn101": [4.0, 2.49, 9.1], "Zn102": [2.89, 9.17, 4.14], "Zn103": [4.2, 6.64, 5.83], "Zn104": [10.15, 7.34, 8.29], "Cu105": [7.82, 9.44, 8.82]}}, "gap_in_hse06_ev": 2.77, "gap_in_r2scan_ev": 1.57, "levels": [{"charges": "+1/0", "above_valence_edge_in_hse06_ev": 0.82, "below_conduction_edge_in_hse06_ev": 1.95, "above_valence_edge_in_r2scan_ev": 0.13, "notes_on_hse06": ["Here a carrier lies mainly on the film's atoms beyond the defect's first neighbours at charge +1, in a trap that the film has anyway or that the defect made."]}, {"charges": "0/−1", "above_valence_edge_in_hse06_ev": 1.27, "below_conduction_edge_in_hse06_ev": 1.5, "above_valence_edge_in_r2scan_ev": 0.96}, {"charges": "−1/−2", "above_valence_edge_in_hse06_ev": 4.14, "below_conduction_edge_in_hse06_ev": -1.37, "above_valence_edge_in_r2scan_ev": 2.95, "notes_on_hse06": ["Here it lies above the conduction edge, so charge −2 is at best metastable."]}], "vertical_levels": [{"from_charge": "0", "to_charge": "−1", "above_valence_edge_in_hse06_ev": 2.47, "below_conduction_edge_in_hse06_ev": 0.3}, {"from_charge": "−1", "to_charge": "0", "above_valence_edge_in_hse06_ev": 0.26, "below_conduction_edge_in_hse06_ev": 2.51}, {"from_charge": "−2", "to_charge": "−1", "above_valence_edge_in_hse06_ev": 1.63, "below_conduction_edge_in_hse06_ev": 1.14}], "u_by_charge_in_hse06_ev": {"−1": 2.87}, "states_in_hse06": [{"charge": "+1", "unpaired_electrons": 1, "carriers": "some trapped elsewhere in the film", "lowest_of_the_charges_tried_at_fermi_levels": "below 0.82 eV", "formation_energy_in_r2scan_ev": 3.28, "correction_included_in_hse06_ev": 0.04, "bonds_of_the_added_Cu": "O at 1.78, O at 1.85, O at 1.85, O at 1.86 Å", "atoms_with_most_spin": [{"atom": "O33", "spin": 0.85, "from_the_added_atom_angstrom": 3.2, "bonds": "Ga at 1.97, Zn at 2.00, Zn at 2.28 Å"}], "other_minima": [{"uncorrected_energy_over_this_in_hse06_ev": 0.59, "unpaired_electrons": 3}, {"uncorrected_energy_over_this_in_hse06_ev": 0.64, "unpaired_electrons": 1, "carriers": "on or beside the defect"}, {"uncorrected_energy_over_this_in_hse06_ev": 0.84, "unpaired_electrons": 3, "carriers": "on or beside the defect"}, {"uncorrected_energy_over_this_in_hse06_ev": 0.87, "unpaired_electrons": 3, "carriers": "some away from the defect"}], "unpaired_electrons_tried_in_either_method": [1, 3], "starts": {"HSE06": 6, "r²SCAN": 18}, "largest_force_ev_per_angstrom": 0.032, "relaxed_positions_of_atoms_that_moved_over_0.15_angstrom": {"Ga3": [8.19, 0.44, 5.04], "Ga4": [5.16, 9.67, 6.29], "Ga15": [8.48, 9.02, 1.77], "O30": [9.77, 9.16, 8.89], "O33": [7.06, 10.06, 11.15], "O38": [9.64, 8.18, 3.24], "O43": [8.33, 0.16, 7.64], "O57": [6.42, 0.43, 5.71], "O66": [7.03, 8.1, 5.47], "O68": [6.22, 9.23, 7.86], "O71": [4.44, 1.53, 3.55], "O75": [7.71, 0.6, 3.26], "O87": [3.99, 8.24, 6.93], "Zn97": [6.65, 1.04, 7.67], "Cu105": [8.05, 9.26, 8.23]}}, {"charge": "0", "unpaired_electrons": 0, "carriers": "on or beside the defect", "lowest_of_the_charges_tried_at_fermi_levels": "above 0.82 eV and below 1.27 eV", "formation_energy_in_r2scan_ev": 3.41, "bonds_of_the_added_Cu": "O at 1.79, O at 1.86, O at 1.86, O at 1.86 Å", "other_minima": [{"uncorrected_energy_over_this_in_hse06_ev": 0.28, "unpaired_electrons": 2, "carriers": "some trapped elsewhere in the film"}, {"uncorrected_energy_over_this_in_hse06_ev": 0.44, "unpaired_electrons": 2}], "unpaired_electrons_tried_in_either_method": [0, 2], "starts": {"HSE06": 4, "r²SCAN": 14}, "largest_force_ev_per_angstrom": 0.01, "relaxed_positions_of_atoms_that_moved_over_0.15_angstrom": {"Ga3": [8.18, 0.44, 5.11], "O30": [9.74, 9.17, 8.92], "O33": [6.94, 9.94, 10.81], "O43": [8.31, 0.17, 7.6], "O68": [6.19, 9.21, 7.83], "Cu105": [8.0, 9.28, 8.27]}}, {"charge": "−1", "unpaired_electrons": 1, "carriers": "on or beside the defect", "lowest_of_the_charges_tried_at_fermi_levels": "above 1.27 eV", "formation_energy_in_r2scan_ev": 4.37, "correction_included_in_hse06_ev": 0.23, "bonds_of_the_added_Cu": "O at 1.94, O at 1.96, O at 1.96, O at 2.00 Å", "atoms_with_most_spin": [{"atom": "Cu105", "spin": 0.74}], "unpaired_electrons_tried_in_either_method": [1], "starts": {"HSE06": 2, "r²SCAN": 14}, "largest_force_ev_per_angstrom": 0.008, "relaxed_positions_of_atoms_that_moved_over_0.15_angstrom": {"Ga15": [8.3, 9.09, 1.33], "O30": [9.75, 9.18, 9.05], "Cu105": [7.94, 9.33, 8.33]}}, {"charge": "−2", "unpaired_electrons": 0, "carriers": "on or beside the defect", "formation_energy_in_r2scan_ev": 7.31, "correction_included_in_hse06_ev": 0.75, "bonds_of_the_added_Cu": "O at 1.83, O at 1.86, Zn at 2.82, Zn at 2.84 Å", "other_minima": [{"uncorrected_energy_over_this_in_hse06_ev": -0.26, "unpaired_electrons": 2, "carriers": "some away from the defect"}], "unpaired_electrons_tried_in_either_method": [0, 2], "starts": {"HSE06": 3, "r²SCAN": 13}, "largest_force_ev_per_angstrom": 0.052, "relaxed_positions_of_atoms_that_moved_over_0.15_angstrom": {"Ga1": [3.7, 10.61, 8.97], "Ga2": [4.74, 2.77, 1.24], "Ga5": [0.63, 10.3, 9.78], "Ga9": [5.76, 4.88, 3.62], "Ga11": [8.18, 3.5, 6.68], "Ga13": [6.3, 7.74, 3.94], "Ga15": [8.4, 9.06, 1.72], "In17": [5.54, 2.27, 5.24], "O30": [10.06, 9.25, 9.04], "O33": [7.07, 9.93, 11.01], "O40": [9.61, 5.58, 10.07], "O42": [6.77, 3.44, 4.02], "O43": [8.47, 0.32, 7.27], "O49": [6.42, 3.08, 7.11], "O59": [2.66, 0.7, 9.89], "O62": [4.4, 3.66, 10.3], "O66": [7.38, 8.02, 5.38], "O68": [5.95, 9.17, 7.71], "O70": [7.14, 6.16, 3.18], "O71": [4.44, 1.41, 3.71], "O79": [1.66, 9.69, 8.35], "O81": [5.43, 0.89, 9.13], "O85": [8.27, 7.14, 8.33], "Zn93": [5.21, 4.58, 6.96], "Zn97": [6.77, 0.13, 7.93], "Zn101": [4.72, 2.62, 8.72], "Zn104": [10.15, 7.51, 8.24], "Cu105": [8.43, 9.62, 9.77]}}]}